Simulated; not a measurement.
{"material": "amorphous Y₀.₉La₀.₁O₀.₉₁N₀.₃₉ on monolayer MoS₂", "family": "amorphous insulators on monolayer channels", "design": {"channel": "MoS2", "host": "Y", "guest": "La", "share": 0.1, "nitrogen": 0.3}, "what": "band alignment of amorphous Y₀.₉La₀.₁O₀.₉₁N₀.₃₉ and monolayer MoS₂, as the mean of 16 stacks", "method": "A stack is periodic, with one perfect trigonal prismatic sheet of 12 formula units between the two faces of a film of the insulator. The film was melted and quenched alone by the learned potential PET-MAD, with every mass set to 25 u, and four hydrogens on each face, which extra anions balance (two H₂O in an oxide). Restraints kept it within 21 Å, the anions apart, and each hydrogen on an anion near its face. That potential, with D3's dispersion, laid the sheet on the film and set the stack's height. Then r²SCAN+rVV10 relaxed its atoms for up to about eight steps at Γ, and r²SCAN at one other k-point lined up the sheet and the film's middle by the potentials at their atoms. The insulator's edges are medians over 6 cells of the glass alone, which PET-MAD quenched and r²SCAN relaxed. They are from PBE0 with 1/ε∞ of exact exchange, in one snapshot of PET-MAD's zero-point and 300 K vibrations. The sheet is cut from the 2H crystal, as r²SCAN+rVV10 relaxes that. Its edges are the free sheet's in HSE06, each moved as spin–orbit coupling moves r²SCAN's. The code is our DFT code, but for the crystal, the spin–orbit shifts and the glass's ε∞, which are VASP's. The optical permittivity is from r²SCAN in VASP.", "check_against_measurements": {"summary": "This method failed its check, against 20 barriers for holes by photoemission on MoS₂ and WS₂ of one or more layers. A change of insulator was 1.31 eV off (root mean square), where 0.5 was allowed and predicting no change gives 1.28. The values were 1.0 eV off, and the worst, one each of TiO₂ and ZnO, 2.5 eV. Three changes of channel on silica were 0.95 eV off, against 0.57. Six conduction edges by internal photoemission were from 0.4 eV too low to 1.4 eV too high. These figures are from before hydrogen was tethered to the anions in the melt. The channel's gap, which the barrier for electrons subtracts, is unchecked, as are the density, the permittivity and the bonds.", "properties": {}}, "caveats": ["The barriers rest on the dipoles of the film's faces, which the potential and the assumed amount of hydrogen set, and the standard errors leave that out. The potential feels no long-range field, and nothing keeps a film unpolarised. So a stack's barriers are for the film's middle, between faces whose own can differ by 2 eV. An insulator that is grown on a sheet may meet it quite differently, and its screening of the sheet's gap isn't included.", "A stack has a gap if r²SCAN gives it over 0.3 eV at its one k-point. The others are averaged in, and the mean is unsound if they are the majority.", "By our own rule, a cell is partly crystallised if its cations' strongest Bragg peak is over half a perfect crystal's. Glassy ones have 0.15 to 0.4 of it, and some lie between.", "The hybrid's gaps of these glasses can miss those of real films by about 2 eV either way. Silica's is 9.9 eV against a measured 8.9 (Afanas'ev and Stesmans, 2000).", "The quick quench leaves defects in some films, such as molecules of water, or silicon with under four anions."], "percent_of_stacks_with_a_gap": 0.0, "channel_gap_ev": 2.088, "values": {"electron_barrier_ev": null, "hole_barrier_ev": null, "insulator_gap_ev": 3.522, "density_g_cm3": 5.02, "optical_permittivity": 4.657}, "standard_errors_of_sampling": {"electron_barrier_ev": 0.05, "hole_barrier_ev": 0.053, "insulator_gap_ev": 0.051, "density_g_cm3": 0.02, "optical_permittivity": 0.02}, "standard_deviation_between_stacks_ev": 0.166, "with_the_glass_edges_from": {"r2scan": {"electron_barrier_ev": null, "hole_barrier_ev": null}, "hse06": {"electron_barrier_ev": null, "hole_barrier_ev": null}, "dielectric_dependent_pbe0_at_rest": {"electron_barrier_ev": null, "hole_barrier_ev": null}}, "partly_crystallised_but_counted_with_the_rest": {"stacks": "5 of 16", "cells_of_the_glass": "0 of 6"}, "estimate_for_four_sheets": {"how": "No such stack was calculated. Four free sheets' edges are placed by the potentials at their outermost sheet's atoms, in the monolayer's line-up. They are from a 6×6 k-mesh, which can widen the gap by about 0.1 eV.", "electron_barrier_ev": null, "hole_barrier_ev": null, "channel_gap_ev": 1.541}, "definitions": "The barrier for holes is the channel's valence edge less the insulator's, and that for electrons is the insulator's conduction edge less the channel's. By our own rule, the glass's valence edge passes over one filled level for every 20 anions, which in oxides usually puts it 0.2 to 0.7 eV under the highest, and with nitrogen can put it further. Its conduction edge passes over up to as many empty levels that are spread over fewer than ten atoms.", "notes_on_the_results": {"why_null": "Most of this design's stacks have no gap, so charge can cross their interfaces and pin the line-up. The mean barriers are left null, as are those of each stack with no gap."}, "run_times": ["r²SCAN and HSE06 on the channel in our DFT code, 2 runs (3 to 12 atoms): 8 to 30 s each on 16 vCPUs (AMD EPYC, Intel Xeon).", "melt, quench and vibrations of the glass with PET-MAD, 6 runs (99 atoms): 1,767 to 1,987 s each on 4 vCPUs (AMD EPYC).", "r²SCAN relaxation of the glass in our DFT code, 6 runs (99 atoms): 132 to 660 s each on 16 vCPUs (AMD EPYC, Intel Xeon).", "levels of the glass in our DFT code, once with HSE06 and twice with dielectric-dependent PBE0, 6 runs (99 atoms): 228 to 455 s each on 16 vCPUs (AMD EPYC).", "melt and quench of the film with PET-MAD, 16 runs (122 atoms): 691 to 2,136 s each on 4 vCPUs (AMD EPYC, Intel Xeon).", "relaxation of the sheet on the film with PET-MAD and D3, 16 runs (158 atoms): 229 to 1,014 s each on 4 vCPUs (AMD EPYC, Intel Xeon).", "r²SCAN+rVV10 relaxation of the stack in our DFT code, 16 runs (158 atoms): 66 to 253 s each on 16 vCPUs (AMD EPYC, Intel Xeon)."]}